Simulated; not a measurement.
{"formula": "Zr2PdSi2", "space_group": "C2/m", "property": "Bader charges", "method": {"name": "r²SCAN, with Bader's analysis of the density", "program": "our DFT code", "known_error": "In our tests on over 100 crystals, our DFT code's and VASP's mean charges of an element differed by 0.01 e in the median, and by about 0.3 e at most, in perchlorates, where our DFT code's match a calculation with all the electrons."}, "notes": ["Sites are numbered by element in the order of the structure's list, and are given only where an element's atoms differ by 0.05 e or more.", "A Bader charge is not an oxidation state: in a salt it's usually smaller, and in an alloy it also counts how the atoms share the space.", "Our own script averages the atoms' charges, and gives any maximum of the density on a bond between two like atoms of a non-metal or metalloid to those atoms.", "Electrons between the atoms, as in an electride, count as an atom's unless the density has a maximum there."], "structure": {"cell": {"a": 10.291, "b": 3.942, "c": 9.557, "beta": 118.23}, "sites": [["Zr", "4i", 0.0102, 0, 0.1831], ["Zr", "4i", 0.1904, 0, 0.601], ["Pd", "4i", 0.2806, 0, 0.1349], ["Si", "4i", 0.3699, 0, 0.932], ["Si", "4i", 0.478, 0, 0.6132]], "relaxed_in": "r²SCAN", "starting_structure": "a calculated one from the Alexandria database"}, "values": {"mean_charges_e": {"Zr": 1.44, "Pd": -1.12, "Si": -0.88}, "charges_of_unlike_sites_e": {"Zr1": 1.5, "Zr2": 1.38, "Si1": -0.44, "Si2": -1.33}, "mean_basin_volumes_Å3": {"Zr": 15.1, "Pd": 18.9, "Si": 18.2}}, "ground_state": {"method": "r²SCAN", "program": "our DFT code", "energy_above_hull_meV_per_atom": 34, "magnetic_order": "none"}, "run_times": {"this_property": ["Our DFT code, r²SCAN single point with Bader charges (10 atoms, 540 k-points): 15 s on 16 vCPUs (AMD EPYC)."]}}